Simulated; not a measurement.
{"formula": "Sr2AgCuSe2F2", "space_group": "P-4m2", "property": "relaxed structure and formation energy", "method": {"name": "r²SCAN", "program": "dft", "known_error": "On compounds other than oxides and halides in our tests, it missed measured formation enthalpies by 0.06 eV per atom and volumes by 1.6% on average. Its competing phases and elements may have used one too. Put on one zero, their energies agreed within 0.13 meV per atom in nine of ten, but about one magnetic run in fifty ended in another state."}, "notes": ["A learned potential took the relaxation's first steps, and DFT finished it. No distortion of lower symmetry was looked for, except any that an order of spins or orbitals brings, so the crystal may be unstable against one.", "The hull is built from a list of measured and predicted phases of these elements, in the same method. Most of those were relaxed by a learned potential and then loosely by DFT, which in a few left the potential's cell as it was.", "In our tests the cohesive energies of 22 transition metals missed by 0.4 eV per atom on average, and a compound carries its elements' errors in proportion.", "A label such as F1 counts that element's sites, in the structure's order.", "Our list of phases has no other structure of this formula, so none was compared.", "r²SCAN puts Cu's and Ag's filled d levels too high, so such a compound's gap is typically 0.6 to 1.1 eV too narrow, and can close."], "structure": {"cell": {"a": 4.11, "c": 9.107}, "sites": [["Ag", "1a", 0, 0, 0], ["Sr", "2g", 0, 0.5, 0.3463], ["Cu", "1b", 0.5, 0.5, 0], ["Se", "2g", 0, 0.5, 0.815], ["F", "1c", 0.5, 0.5, 0.5], ["F", "1d", 0, 0, 0.5]], "relaxed_in": "r²SCAN", "before_relaxation": {"source": "a calculated one from the Open Quantum Materials Database", "space_group": "P-4m2", "cell": {"a": 4.124, "c": 9.032}, "sites": [["Ag", "1a", 0, 0, 0], ["Sr", "2g", 0, 0.5, 0.3441], ["Cu", "1b", 0.5, 0.5, 0], ["Se", "2g", 0, 0.5, 0.8139], ["F", "1c", 0.5, 0.5, 0.5], ["F", "1d", 0, 0, 0.5]]}}, "values": {"formation_energy_eV_per_atom": -2.232, "energy_above_hull_meV_per_atom": 29, "cohesive_energy_eV_per_atom": 4.38, "band_gap_eV": 1.53, "gap_is_direct": true, "least_direct_gap_eV": 1.53, "density_g_per_cm3": 5.86, "volume_Å3_per_atom": 19.23, "magnetic_order": "none", "dimensions_of_bonding": 3, "is_polar": false, "nearest_neighbours_Å": {"Sr–F": 2.49, "Ag–Se": 2.66, "Cu–Se": 2.66}, "neighbours": {"Ag": "4 Se at 2.66 Å and 4 Cu at 2.91 Å [AgSe₄ tetrahedron, angles 101 to 114°]", "Sr": "4 F at 2.49 Å and 4 Se at 3.26 Å", "Cu": "4 Se at 2.66 Å and 4 Ag at 2.91 Å [CuSe₄ tetrahedron, angles 101 to 114°]", "Se": "2 Ag at 2.66 Å, 2 Cu at 2.66 Å and 4 Sr at 3.26 Å", "F1": "4 Sr at 2.49 Å", "F2": "4 Sr at 2.49 Å"}, "shortest_distances_of_other_pairs_Å": {"Ag–Sr": 3.76, "Sr–Cu": 3.76}, "lowest_mixture_of_other_formulas": [{"formula": "SrAgSeF", "space_group": "P4/nmm", "share_of_atoms": 0.5, "formation_energy_eV_per_atom": -2.264, "structure_is_from": "Alexandria"}, {"formula": "SrCuSeF", "space_group": "P4/nmm", "share_of_atoms": 0.5, "formation_energy_eV_per_atom": -2.258, "structure_is_from": "the Materials Project"}], "energy_above_that_mixture_meV_per_atom": 29}, "notes_on_the_results": {"notes": ["Through its 4 Se, Ag shares edges with 4 Sr and 4 Cu, and corners with 4 Ag (Ag–Se–Ag 101°) and 8 Sr. Through its 4 Se and 4 F, Sr shares faces with 4 Sr, edges with 2 Ag, 4 Sr and 2 Cu, and corners with 4 Ag, 4 Sr and 4 Cu. Through its 4 Se, Cu shares edges with 4 Ag and 4 Sr, and corners with 8 Sr and 4 Cu (Cu–Se–Cu 101°).", "The formation energy is relative to fcc Ag, fcc Sr (ferromagnetic in r²SCAN, unlike the real metal; the moments lower that metal by about 8 meV per Sr atom), fcc Cu, trigonal Se and F₂ molecules.", "No moments survive from a start with parallel spins.", "The band gap is direct, at Γ."]}, "run_times": {"relaxation_and_ground_state": ["The learned potential PET-MAD, first guess at the structure, which DFT may not use (8 atoms): 12 s on 4 vCPUs (Intel Xeon).", "r²SCAN single point, 2 runs (8 atoms): 13 s (64 k-points, spin-polarised) and 16 s (256 k-points) on 4 vCPUs (AMD EPYC).", "r²SCAN relaxation (8 atoms, 64 k-points, 5 steps): 15 s on 4 vCPUs (AMD EPYC).", "r²SCAN single point with band energies, 2 runs (8 atoms, 64 k-points): 9 s (bands at 3 k-points) and 17 s (bands at 63 k-points) on 4 vCPUs (AMD EPYC).", "Together these used 5.5 vCPU-minutes."]}}